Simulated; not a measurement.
{"formula": "Hf2Ru3Si4", "space_group": "C2/c", "property": "electric field gradients and quadrupole couplings", "method": {"name": "r²SCAN", "program": "dft", "known_error": "In our tests on 74 crystals, 83 quadrupole couplings of various elements lay typically 10% from the measured ones, and within 25% four times in five, though small ones can be far off."}, "notes": ["The gradients are for atoms at rest. Vzz is the tensor's principal value of largest size. A coupling is the size of eQVzz/h, for the isotope's tabulated quadrupole moment Q (Stone, IAEA, INDC(NDS)-0833, 2021). A site's number counts its element's sites in the structure's order.", "Spin–orbit coupling is left out, which can move the gradients at and beside Hf. In our tests it moved some heavy elements' by next to nothing, and Bi's in Bi₂Se₃ by over half."], "caution": "Some of these results are doubtful; see the notes after them.", "values": {"sites": {"Hf1": {"Vzz_1e21_V_per_m2": 9.94, "asymmetry": 0.99, "isotope": "177Hf", "quadrupole_coupling_size_MHz": 810, "highest_NQR_line_MHz": 155}, "Hf2": {"Vzz_1e21_V_per_m2": -11.1, "asymmetry": 0.36, "Vzz_axis": "towards a neighbouring Si", "isotope": "177Hf", "quadrupole_coupling_size_MHz": 901, "highest_NQR_line_MHz": 191}, "Ru1": {"Vzz_1e21_V_per_m2": -4.87, "asymmetry": 0.99, "isotope": "101Ru", "quadrupole_coupling_size_MHz": 54.1, "highest_NQR_line_MHz": 14.4}, "Ru2": {"Vzz_1e21_V_per_m2": -2.2, "asymmetry": 0.82, "isotope": "101Ru", "quadrupole_coupling_size_MHz": 24.4, "highest_NQR_line_MHz": 6.66}, "Ru3": {"Vzz_1e21_V_per_m2": 4.65, "asymmetry": 0.23, "isotope": "101Ru", "quadrupole_coupling_size_MHz": 51.8, "highest_NQR_line_MHz": 15.4}, "Si1": {"Vzz_1e21_V_per_m2": -4.88, "asymmetry": 0.88}, "Si2": {"Vzz_1e21_V_per_m2": 3.67, "asymmetry": 0.77}, "Si3": {"Vzz_1e21_V_per_m2": -4.16, "asymmetry": 0.42}, "Si4": {"Vzz_1e21_V_per_m2": -3.04, "asymmetry": 0.93}, "Si5": {"Vzz_1e21_V_per_m2": 2.46, "asymmetry": 0.76}}}, "structure": {"cell": {"a": 18.883, "b": 5.315, "c": 13.227, "beta": 127.57}, "sites": [["Hf", "8f", 0.0738, 0.1287, 0.1488], ["Hf", "8f", 0.1661, 0.3715, 0.8623], ["Ru", "8f", 0.0211, 0.388, 0.9157], ["Ru", "8f", 0.123, 0.143, 0.4328], ["Ru", "8f", 0.2379, 0.0873, 0.7198], ["Si", "4e", 0, 0.3725, 0.25], ["Si", "4e", 0, 0.8806, 0.25], ["Si", "8f", 0.1135, 0.3585, 0.6058], ["Si", "8f", 0.1706, 0.2443, 0.0646], ["Si", "8f", 0.2352, 0.1234, 0.3961]], "relaxed_in": "r²SCAN", "starting_structure": "a calculated one from the Materials Project"}, "ground_state": {"method": "r²SCAN", "program": "dft", "energy_above_hull_meV_per_atom": 0, "magnetic_order": "none"}, "notes_on_the_results": {"notes": ["At Ru1, Ru2, Ru3, Si1, Si2, Si3, Si4 and Si5, a coarser mesh of k-points may change the gradient by up to a quarter, or by 0.04 × 10²¹ V/m² where it is small.", "Where the asymmetry is near 1, Vzz's sign and axis say little."]}, "run_times": {"this_property": ["r²SCAN single point with electric field gradients, 2 runs (36 atoms): 37 s (120 k-points) and 64 s (225 k-points) on 16 vCPUs (AMD EPYC)."]}}